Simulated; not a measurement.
{"formula": "GeSi", "crystal": "ordered SiGe", "space_group": "F-43m", "property": "how much a point defect lowers the lattice thermal conductivity", "of": {"defect": "Pd on Ge's site", "site": "4a (0, 0, 0)", "charge": 0, "unpaired_electrons": 0, "guest's_distance_from_that_site_in_r²SCAN_Å": 0.2, "masses_amu": {"Pd": 106.4, "Ge": 72.6}, "1e20_per_cm3_as_percent_of_the_atoms": 0.21}, "series": ["Defects on Ge's site in ordered SiGe, at a charge of 0, as scatterers of heat", "Pd on Ge's site in ordered SiGe, at each charge, as a scatterer of heat", "Pd on Ge's site in different crystals, at a charge of 0, as a scatterer of heat"], "method": {"programs": "VASP 6.6.1 for the forces, phono3py 4.13 for three-phonon scattering and the Boltzmann equation, FourPhonon 1.3 for four-phonon scattering, and our own scripts for the sum over the three lowest branches, isotope scattering (by Tamura's formula), relaxations, force constants and T-matrix", "steps": ["The defect's spin and starting structure were taken from a separate search of ours in VASP, among several structures. By that search's energies in r²SCAN, set against HSE06's band edges, this is its stable charge for Fermi levels from 0.21 to 0.7 eV above the valence-band top, in a gap of 1.09 eV.", "It was relaxed in r²SCAN in supercells of 64 and 216 sites, and from r²SCAN's structure in HSE06 and in PBEsol in 64, each at that method's own lattice constants. Since one k-point can distort a defect in the small supercell, r²SCAN relaxed it there with 4 symmetric ones, and the force that one alone then leaves was taken out of the other two methods' relaxations. Its distances and stretching constants are given for the large supercell in r²SCAN, and for the small one in the other two.", "In each of those, force constants were calculated for the guest and its first neighbours, and for any far-moved or spin-bearing atoms and their neighbours, by moves of ±0.02 Å, with symmetry used for equivalent atoms. In r²SCAN's small supercell that was done for the nearest 17 atoms, out to about the second neighbours, and every method takes the outer ones' part from there. HSE06 and PBEsol take the change from the small supercell to the large one from r²SCAN. Further out, to about 11 Å, the change in the force constants comes from the defect's strain and the pure crystal's third-order constants.", "Each phonon's rate of scattering is the T-matrix's, which holds to all orders for one defect in an endless crystal (after Mingo and others, 2010). It's averaged over the defect's orientations, multiplied by the concentration, and added to the phonon's other rates. A rate that is given for a frequency is a weighted mean over the phonons within about 12% of it, each scaled to it as the fourth power (or within about 20% and as the square, for the pure crystal's). So near a sharp resonance it can be far from the rate at that very frequency. Mass and bonds interfere, so their separate parts don't add up to the whole. A resonance here is a frequency at which one scattering channel's phase shift rises through an odd multiple of π/2, where that channel scatters as strongly as it can. It may be sharp or very broad, and is counted only if the shift goes on by at least 0.1π before it falls back. The shifts are found with the crystal's spectrum smoothed over about 0.2% of its highest frequency, so a resonance that needs a sharper feature of that spectrum, such as a flat band's edge, isn't counted. In 200 tests on coarser grids of frequencies and wavevectors, 96% gave the same result within 3%. In the others the lowest resonance moved by up to 60%, or was found on only one grid.", "The pure crystal was relaxed in each method, at 0 K and with no thermal expansion. HSE06's was relaxed in r²SCAN with the hybrid's change in the forces and stress added, as found in a supercell of 64 atoms.", "Its harmonic force constants come from moving each atom by ±0.02 Å, in r²SCAN in a supercell of 216 atoms. HSE06's and PBEsol's are those, plus the method's own difference from r²SCAN in 64 atoms. Each supercell has one k-point, away from Γ, and a cutoff of 420 eV. The host's Ge has its d shell in the PAW core. The dipoles' long-range part has VASP's Born charges in PBEsol, and the electronic permittivity in r²SCAN from our DFT code.", "Its third- and fourth-order constants were fitted to the forces in small, randomly shaken supercells, in r²SCAN and in PBEsol. HSE06 has no fit of its own. It takes r²SCAN's, with the third order multiplied by 1.01, the ratio of the two methods' cubic forces in one shaken supercell.", "The conductivity is the lattice's alone, with three-phonon, four-phonon and natural isotope scattering, and is a mean over directions unless one is named. Relaxation times were summed over a mesh of 29,791 wavevectors, except in the three lowest branches, which our own script summed over 6,000 distinct ones that crowd towards Γ. There the three- and four-phonon rates are interpolated, with the three-phonon ones near Γ calculated on meshes two and four times as fine. For longer waves than were calculated, both are taken to fall as the square of the frequency. What the full solution of the Boltzmann equation adds to the relaxation times' result was taken from a mesh of 9,261 wavevectors, and the tunnelling between branches was added."], "known_error": "This method missed our pass mark against measurements at 300 K. For 11 impurities that give few free carriers, r²SCAN's added thermal resistivity is typically off by a factor of 1.6, either way, where the mark was 1.5. The worst three are off by 2.5 to 3, and the conductivity itself typically by 22%. Of 21 pairs of their samples that differ clearly, 15 are in the right order. A twelfth impurity gave no result. The change in the force constants is cut off beyond the nearest atoms, in every method alike. Against r²SCAN's own forces for a frozen sound wave, on ten dopants, that put the bonds' part of the scattering off by about 10% in the middle of the acoustic band, and by a typical factor of 1.5 (2.7 at worst) at the lowest frequencies tested, either way. Against published calculations of 12 defects, r²SCAN's added resistivity is within 40% for nine. For three shallow dopants it's about two to four times smaller than theirs, which we haven't explained."}, "results": {"r²SCAN": {"mean_conductivity_at_300_K_W_per_m_K": {"pure": 128, "1e17 per cm³": 125, "1e18 per cm³": 111, "1e19 per cm³": 69.4, "1e20 per cm³": 23.5, "1e21 per cm³": 5.24}, "defects_per_cm3_that_lower_it_by": {"a tenth": 6.7e+17, "half": 1.3e+19}, "with_1e20_defects_per_cm3": {"fall_at_300_K_percent": 82, "added_thermal_resistivity_at_300_K_m_K_per_kW": 35, "conductivity_at_300_K_with_part_of_the_scattering_W_per_m_K": {"the change of mass alone": 96.1, "the change of the bonds alone": 25.7}, "other_conductivities_W_per_m_K": {"at 200 K": {"pure": 194, "with_defects": 27.5}, "at 400 K": {"pure": 95.0, "with_defects": 20.9}, "at 600 K": {"pure": 61.1, "with_defects": 17.5}, "with boundaries that limit free paths to 20 nm, at 300 K": {"pure": 10.5, "with_defects": 7.08}, "with boundaries that limit free paths to 100 nm, at 300 K": {"pure": 29.5, "with_defects": 12.8}, "with boundaries that limit free paths to 1000 nm, at 300 K": {"pure": 73.1, "with_defects": 17.4}}, "below_which_half_of_the_heat_is_carried_by_relaxation_times_at_300_K": {"frequency_THz": {"pure": 2.1}, "free_path_nm": {"pure": 780}}, "mean_scattering_rates_of_phonons_at_300_K_per_ns": {"0.5 THz": {"by_the_defects": 10, "by_their_mass_alone": 0.0021, "by_their_bonds_alone": 10, "in_the_pure_crystal": 0.74}, "1 THz": {"by_the_defects": 130, "by_their_mass_alone": 0.039, "by_their_bonds_alone": 140, "in_the_pure_crystal": 1.9}, "1.5 THz": {"by_the_defects": 41, "by_their_mass_alone": 0.26, "by_their_bonds_alone": 40, "in_the_pure_crystal": 2.6}, "2 THz": {"by_the_defects": 120, "by_their_mass_alone": 1.4, "by_their_bonds_alone": 93, "in_the_pure_crystal": 4.0}, "3 THz": {"by_the_defects": 94, "by_their_mass_alone": 19, "by_their_bonds_alone": 76, "in_the_pure_crystal": 22}, "4 THz": {"by_the_defects": 82, "by_their_mass_alone": 12, "by_their_bonds_alone": 77, "in_the_pure_crystal": 33}}}, "lowest_resonance": {"frequency_THz": 0.79}, "the_guest's_neighbours": [{"to": "1 Si", "distance_Å": 2.32, "stretching_constant_eV_per_Å2": 7.8}, {"to": "1 Si", "distance_Å": 2.34, "stretching_constant_eV_per_Å2": 7.8}, {"to": "2 Si", "distance_Å": 2.35, "stretching_constant_eV_per_Å2": 6.2}], "Ge's_neighbours_in_the_pure_crystal": [{"to": "4 Si", "distance_Å": 2.4, "stretching_constant_eV_per_Å2": 7.3}], "principal_stiffnesses_against_moving_that_atom_alone_eV_per_Å2": {"Pd": [9.9, 10.1, 15.9], "Ge in the pure crystal": [12.7, 12.7, 12.7]}}, "HSE06": {"no_result": "Set in the endless crystal, the defect's force constants in HSE06 leave one distortion unstable, though the supercell showed no clear instability. So it lies too near an instability for harmonic scattering rates."}, "PBEsol": {"no_result": "By the symmetry of its structure in PBEsol, some of the guest's principal stiffnesses should be equal, but they came out 49% apart. So the force constants that PBEsol takes from r²SCAN don't fit that structure, and no values are given."}}, "agreement": "Fewer than two methods gave a result, so there's nothing to compare.", "structure": {"host": {"cell_in_Å": {"r²SCAN": {"a": 5.553}, "HSE06": {"a": 5.546}, "PBEsol": {"a": 5.56}}, "sites_in_r²SCAN": [["Ge", "4a", 0.0, 0.0, 0.0], ["Si", "4c", 0.25, 0.25, 0.25]], "starting_structure": "a calculated one from the Materials Project"}, "the_guest's_place_in_r²SCAN_as_fractions_of_the_cell": [0.964, 0.998, 0.001], "nearby_atoms_in_r²SCAN_in_Å_from_the_guest_with_x_along_a_and_y_in_the_plane_of_a_and_b": [["Pd", 0.0, 0.0, 0.0], ["Si", -1.0, 1.48, -1.49], ["Si", -1.08, -1.45, 1.48], ["Si", 1.49, 1.31, 1.26], ["Si", 1.5, -1.24, -1.33], ["Ge", -2.51, 2.75, -0.03], ["Ge", -2.52, 0.04, -2.76], ["Ge", -2.54, -2.76, 0.05], ["Ge", -2.56, -0.04, 2.78], ["Ge", 0.18, -2.72, -2.74], ["Ge", 0.18, 2.74, 2.73], ["Ge", 2.91, -2.71, 0.0], ["Ge", 2.92, 0.0, 2.73], ["Ge", 2.93, 2.76, -0.02], ["Ge", 2.94, 0.03, -2.77], ["Ge", 0.19, -2.86, 2.87], ["Ge", 0.23, 2.89, -2.89]]}, "notes": {"on all the methods": ["These values are for this defect alone, spread at random, with no clusters or precipitates. The higher concentrations may be far more than the crystal can dissolve.", "Spin–orbit coupling is left out.", "In r²SCAN, the added resistivity at 1e20 per cm³ changes by 0.89% without the finest mesh of wavevectors, by relaxation times, and by 14% if the second neighbours' own force constants come from the strain alone.", "The real material's atoms are disordered, which scatters phonons strongly. This ordered model conducts much better, so a defect lowers its conductivity by a larger share.", "The pure crystal's own force constants and scattering rates were calculated once beforehand, in 105 core-hours, which the runs below leave out."], "on r²SCAN": ["An atom beside the defect is held so loosely that it would move by 0.18 Å (root mean square) along its softest direction at 300 K, against 0.08 Å in the pure crystal. Harmonic force constants describe that poorly, so these values are rough."]}, "run_times": ["r²SCAN relaxation in VASP, 6 runs (64 to 216 atoms): 58 to 1,718 s each on 32 vCPUs (AMD EPYC, Intel Xeon).", "r²SCAN relaxation in VASP, 2 runs (64 atoms): 48 to 53 s each on 16 vCPUs (AMD EPYC).", "r²SCAN force constants in VASP, 3 runs (64 atoms): 178 to 2,086 s each on 16 vCPUs (AMD EPYC, Intel Xeon).", "the change in the force constants, and the supercell's stability, 6 runs: 2 to 3 s each on 4 vCPUs (AMD EPYC, Intel Xeon).", "r²SCAN force constants in VASP, 5 runs (216 atoms): 1,438 to 2,224 s each on 32 vCPUs (AMD EPYC).", "the T-matrix, and the Boltzmann equation in phono3py, 2 runs: 295 to 297 s each on 16 vCPUs (Intel Xeon).", "the scattering's phase shifts, for any resonances, 2 runs: 92 to 102 s each on 16 vCPUs (Intel Xeon).", "HSE06 relaxation in VASP, 5 runs (64 atoms): 160 to 1,623 s each on 16 vCPUs (AMD EPYC, Intel Xeon).", "HSE06 force constants in VASP, 2 runs (64 atoms): 995 to 1,983 s each on 16 vCPUs (AMD EPYC).", "the T-matrix, and the Boltzmann equation in phono3py, with no result: 29 s on 16 vCPUs (AMD EPYC).", "PBEsol relaxation in VASP, 2 runs (64 atoms): 87 to 90 s each on 16 vCPUs (AMD EPYC).", "PBEsol force constants in VASP, 2 runs (64 atoms): 162 to 246 s each on 16 vCPUs (AMD EPYC)."]}